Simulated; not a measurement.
{"formula": "RbNdMo2O8", "space_group": "Pbcn", "property": "band gap", "method": {"name": "HSE06, without phonons or spin–orbit coupling", "program": "our DFT code", "known_error": "In our tests on 35 oxides of early transition metals to which it gave over 4 eV, HSE06's gap was always wider than the measured one, mostly an edge of absorption, by 1.0 eV on average."}, "notes": ["Real 4f levels can lie within the gap, and absorb light below it.", "The remaining notes are on the crystal's structure and ground state.", "Nd is calculated as trivalent, with its 4f electrons held in the core, so their moment and levels are left out. Its PAW file is pslibrary's, regenerated with an added f projector that was set by agreement with VASP."], "structure": {"cell": {"a": 5.184, "b": 19.056, "c": 8.261}, "sites": [["Rb", "4c", 0, 0.2299, 0.25], ["Nd", "4c", 0, 0.9933, 0.25], ["Mo", "8d", 0.0197, 0.3995, 0.5158], ["O", "8d", 0.1034, 0.3156, 0.9748], ["O", "8d", 0.2348, 0.4091, 0.683], ["O", "8d", 0.2205, 0.4015, 0.3431], ["O", "8d", 0.2452, 0.4629, 0.0011]], "relaxed_in": "r²SCAN", "starting_structure": "a measured one from the Crystallography Open Database"}, "values": {"band_gap_eV": 5.13, "gap_type": "direct", "valence_top_at": "Γ", "conduction_bottom_at": "Γ", "least_direct_gap_eV": 5.13}, "ground_state": {"method": "r²SCAN", "program": "our DFT code", "energy_above_hull_meV_per_atom": 0, "band_gap_eV": 4.07, "magnetic_order_without_4f_moments": "none"}, "run_times": {"this_property": ["Our DFT code, HSE06 single point with band energies (48 atoms, 8 k-points, bands at 5 k-points): 5.1 min on 32 vCPUs (AMD EPYC)."]}}